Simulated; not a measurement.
{"formula": "CaGe2O5", "space_group": "C2/c", "property": "Raman spectrum", "method": {"name": "harmonic modes at Γ, from force constants, Born charges and Raman tensors by perturbation theory in r²SCAN, with Placzek's formula for a powder's areas at 532 nm and 300 K, off resonance", "program": "The DFT code, with our own scripts for the modes, their symmetries and their areas", "known_error": "In our tests on 40 insulators, half of 110 measured Raman lines were met within 1.4%, and nine in ten within 7%; the line of largest area was the one that is measured strongest in 8 of 10 crystals (whose spectra we took from memory), and no efficiency was set against a measured one."}, "notes": ["Strongest means of largest area. Widths aren't calculated, and a narrow line may stand taller.", "Only a few kinds of bond are examined in naming a mode's motion, so it may also stretch others.", "The remaining notes are on the crystal's structure and ground state.", "A measured crystal that otherwise matches it is reported with a distortion to a lower symmetry, which the calculated one lacks.", "The gap in r²SCAN is typically 20 to 30% too narrow, by our tests."], "caution": "Some of these results are doubtful; see the notes after them.", "values": {"lines_allowed_by_symmetry": 21, "strongest_line_cm-1": 828, "strongest_line_percent_of_area": 21, "strongest_line_efficiency_1e-9_per_cm_per_sr": 67, "total_efficiency_1e-9_per_cm_per_sr": 320, "lines": [{"frequency_cm-1": 82, "symmetry": "Bg", "area_percent_of_strongest": 5, "kinetic_energy_and_motion": "Ca 56%, O 37%"}, {"frequency_cm-1": 121, "symmetry": "Bg", "area_percent_of_strongest": 7, "kinetic_energy_and_motion": "O 51%, Ge 39%"}, {"frequency_cm-1": 148, "symmetry": "Ag", "area_percent_of_strongest": 16, "kinetic_energy_and_motion": "Ge 42%, O 41%, Ca 17%"}, {"frequency_cm-1": 188, "symmetry": "Bg", "area_percent_of_strongest": 5, "kinetic_energy_and_motion": "Ge 48%, Ca 32%, O 21%"}, {"frequency_cm-1": 230, "symmetry": "Bg", "area_percent_of_strongest": 3, "kinetic_energy_and_motion": "O 63%, Ca 32%"}, {"frequency_cm-1": 264, "symmetry": "Ag", "area_percent_of_strongest": 58, "kinetic_energy_and_motion": "Ca 50%, O 29%, Ge 21%"}, {"frequency_cm-1": 272, "symmetry": "Bg", "area_percent_of_strongest": 5, "kinetic_energy_and_motion": "Ca 61%, Ge 25%"}, {"frequency_cm-1": 283, "symmetry": "Ag", "area_percent_of_strongest": 36, "kinetic_energy_and_motion": "O 66%, Ca 28%"}, {"frequency_cm-1": 315, "symmetry": "Bg", "area_percent_of_strongest": "<1", "kinetic_energy_and_motion": "O 71%, Ge 25%"}, {"frequency_cm-1": 345, "symmetry": "Ag", "area_percent_of_strongest": 50, "kinetic_energy_and_motion": "O 100%"}, {"frequency_cm-1": 349, "symmetry": "Bg", "area_percent_of_strongest": "<1", "kinetic_energy_and_motion": "O 94%"}, {"frequency_cm-1": 416, "symmetry": "Ag", "area_percent_of_strongest": 9, "kinetic_energy_and_motion": "O 89%"}, {"frequency_cm-1": 449, "symmetry": "Bg", "area_percent_of_strongest": "<1", "kinetic_energy_and_motion": "O 84%"}, {"frequency_cm-1": 462, "symmetry": "Ag", "area_percent_of_strongest": 36, "kinetic_energy_and_motion": "O 97%"}, {"frequency_cm-1": 491, "symmetry": "Bg", "area_percent_of_strongest": 8, "kinetic_energy_and_motion": "O 95%"}, {"frequency_cm-1": 531, "symmetry": "Ag", "area_percent_of_strongest": 90, "kinetic_energy_and_motion": "O 92%"}, {"frequency_cm-1": 659, "symmetry": "Bg", "area_percent_of_strongest": 7, "kinetic_energy_and_motion": "O 92%; stretches Ge–O"}, {"frequency_cm-1": 713, "symmetry": "Bg", "area_percent_of_strongest": 21, "kinetic_energy_and_motion": "O 86%; stretches Ge–O"}, {"frequency_cm-1": 742, "symmetry": "Ag", "area_percent_of_strongest": 18, "kinetic_energy_and_motion": "O 86%; stretches Ge–O"}, {"frequency_cm-1": 828, "symmetry": "Ag", "area_percent_of_strongest": 100, "kinetic_energy_and_motion": "O 100%; stretches Ge–O"}, {"frequency_cm-1": 876, "symmetry": "Bg", "area_percent_of_strongest": 10, "kinetic_energy_and_motion": "O 92%; stretches Ge–O"}], "optical_modes_by_where_symmetry_allows_them": {"Raman": "9Ag + 12Bg", "infrared": "11Au + 13Bu"}, "mean_electronic_permittivity": 3.54}, "structure": {"cell": {"a": 6.558, "b": 8.786, "c": 6.887, "beta": 113.21}, "sites": [["Ca", "4e", 0, 0.3291, 0.25], ["Ge", "4a", 0, 0, 0], ["Ge", "4e", 0, 0.685, 0.25], ["O", "4e", 0, 0.0689, 0.25], ["O", "8f", 0.1055, 0.202, 0.6017], ["O", "8f", 0.1934, 0.44, 0.9267]], "relaxed_in": "r²SCAN", "starting_structure": "a calculated one from the Materials Project"}, "ground_state": {"method": "r²SCAN", "program": "dft", "energy_above_hull_meV_per_atom": 0, "magnetic_order": "none"}, "notes_on_the_results": {"notes": ["The line at 531 cm⁻¹ is 90% as strong as the strongest, so a small error could make them change places.", "In the vibration at 828 cm⁻¹, with the largest move of an atom taken as 0.1 Å, the first-order changes of length include −0.09 to +0.10 Å for Ge–O (1.75 to 1.94 Å long, and changing most at 1.75) and −0.03 to +0.01 Å for Ca–O (2.29 to 2.50 Å long, and changing most at 2.39).", "For the three strongest lines, the sites with at least 15% of the kinetic energy are: O3 (57%) and O2 (43%) in the Ag line at 828 cm⁻¹; O1 (52%) and O2 (35%) in the Ag line at 531 cm⁻¹; Ca (50%), Ge2 (21%) and O3 (17%) in the Ag line at 264 cm⁻¹. An element's sites are numbered in the structure's order.", "A separate calculation of its harmonic spectrum, by frozen waves, found no imaginary mode at its own wavevectors."]}, "run_times": {"this_property": ["r²SCAN DFPT Γ-point phonons, permittivity and Born charges with their ground state (16 atoms, 48 k-points, further k-points of its own for the field's response): 35 s on 16 vCPUs (AMD EPYC).", "r²SCAN DFPT Raman tensors and χ⁽²⁾ with their ground state (16 atoms, 3×3×3 k-mesh, 100-point k-mesh for the density and further k-points of its own for the field's response): 71 s on 16 vCPUs (AMD EPYC).", "Together these used 28 vCPU-minutes."]}}